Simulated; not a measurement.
{"film": "amorphous InGaZnO₄ of low density (5.24 g/cm³)", "defect": "one H in an oxygen vacancy", "method": "Plane-wave PAW DFT in VASP 6.6.1, with the potentials In_d, Ga_d_GW, Zn, O and H, at 450 eV, in a periodic amorphous cell of about 72 metal atoms, made self-consistent at the one k-point (¼, ¼, ¼). Each run begins with a rough one in PBEsol, which in a charged cell gives a BRMIX warning, as it starts from neutral atoms. Every run is a single point at a structure that r²SCAN relaxed in our DFT code, in a cell that a learned potential had quenched. A defect's structure is a minimum from a search about one site. It needn't be the lowest there, nor its charge the stable one. The cell has one defect for about 100 O, and a uniform background cancels any charge. Its O are matched to the perfect film's by the least movement, which also names any vacant site, and a distance from the defect is from the nearest of that site and its H. r²SCAN and LAK are meta-GGAs, and HSE06 is a screened hybrid. A quadrupole coupling, as NMR sees it, is C_Q = eQV_zz/h, where V_zz is the largest principal value in size of the electric field gradient at the nucleus, with the atoms at rest and no spin. η is that tensor's asymmetry, from 0 to 1, and near 1 the sign of C_Q means little. Q is 2.85783 for ²H, −25.58 for ¹⁷O, 772 for ¹¹⁵In, 107 for ⁷¹Ga and 122 for ⁶⁷Zn, in mb (Pyykkö, Mol. Phys. 116, 1328, 2018), the last good to 8%. The cores are frozen, so their polarisation is left out. The atoms described are any H, any hydroxyl's O, the nearest metal to any H on metal and, where electrons are trapped, the nearby metal or pair of metals whose spheres gain most s electrons in r²SCAN. Beside an H, those must also match the metals that hold the electrons in our DFT code. If that leaves no O or no metal, the most changed one is added, which is that within 4 Å whose 1s level the defect moves most, up or down. In, Ga and Zn count as bonded to O within 2.65, 2.35 and 2.5 Å, and to H within 2.45, 2.2 and 2.25, and H to O within 1.3.", "film's_making": "The film is modelled by 8 cubic, periodic and stoichiometric cells of 168 atoms, with no surface and no hydrogen of their own. A learned potential cooled each from a melt, at 10 K/ps from 1,900 to 700 K, in a swollen box that it then released, which left it less dense, with wider voids. r²SCAN relaxed the cells to zero pressure, though a cube keeps a shear stress of about 1 GPa, and aged them: it put a vacancy (neutral, and +2) or a proton at each O, or a hydride beside each metal atom, relaxed, undid that and relaxed again, and kept any form that was over 0.04 eV lower with no O–O or metal–metal bond. A wider search can still find lower ones. A sputtered or ALD film isn't made so, and its structure may differ.", "known_errors": "Against PySCF's r²SCAN with all electrons in 11 small molecules, the gradients at In, Ga and Zn were on average 10 to 12% too small with the usual potentials, and 2 to 4% with semicore ones, which free the next s and p shells. With either they were about 4% too small at O, and 3% too large at H. In four cells of amorphous InGaZnO₄, semicore potentials raised In's by 10%, Ga's by 9% and Zn's by 4%. No value here is corrected for that. In five defects' cells with the usual potentials, a cutoff of 600 eV or four k-points moved an element's in r²SCAN by under 1% on average. No larger cell was tried, and no second code has repeated a film.", "lab_check": "Against seven measured couplings of Zn, Ga and O in crystalline oxides and hydroxides, r²SCAN's median miss was 20%, which misses our bar of 15%, LAK's 20% and HSE06's 18%. r²SCAN's were 20 to 26% too small at three Ga, 43% at the one Zn, and up to 17% too large at three O. With semicore potentials, which we tried afterwards, its median miss was 18%. We found none at In or H, or in a film.", "series": "Quadrupole couplings: single H atoms in oxygen vacancies in amorphous InGaZnO₄ of low density (5.24 g/cm³)", "cell": {"name": "cell 3, site 140", "atoms_with_no_defect": "In24 Ga24 Zn24 O96", "side_Å": 13.47, "film's_density_g/cm³": 5.24}, "charge": "−1", "hydrogen_is": "H on metal", "metals_about_the_vacant_site_in_the_perfect_film": "Ga2Zn", "atoms_within_4_Å_of_the_defect_or_described_below,_by_their_numbers_in_this_cell,_xyz_in_Å": "the vacant site: 0.32 -0.54 0.09; H 167: 0.00 0.00 0.00; Ga 34: -0.76 0.14 1.38; Zn 70: 2.00 0.51 -0.19; O 158: 2.47 -0.75 1.18; Ga 46: 2.05 -2.54 0.92; O 133: -1.33 -1.44 2.14; O 117: 0.49 0.90 2.66; O 140: -2.16 1.33 1.48; O 105: 2.45 -0.12 -1.94; O 159: 1.89 -2.94 -0.80; Zn 49: 1.72 -1.78 -2.36; O 93: 2.03 2.32 0.24; O 144: 1.10 -3.19 2.34; Zn 51: 2.22 -0.07 3.12; Zn 57: 1.30 2.76 1.95; In 14: 2.17 1.68 -2.94; In 21: 1.28 4.18 -3.85", "about_this_form": ["A wider search in r²SCAN has since found a lower form at this site and charge.", "In r²SCAN this form's highest filled level lies over the conduction edge or within 0.3 eV of it, so in a larger cell the band may take its electrons.", "Its H is bonded as at charge +1, and metals nearby trap the two further electrons. Except in Ga-rich films with no In, such forms nearly always lie over their site's form at +1 in HSE06, even with the Fermi level at the conduction edge."], "nuclei": [{"nucleus": "²H of atom 167", "is": "an H on metal", "neighbours_(and_how_many_O_each_metal_has)": "Ga at 1.58 Å (3 O), Zn at 2.07 Å (3 O); nearest O at 2.84 and 2.85 Å", "C_Q_MHz": {"r²SCAN": 0.071, "LAK": 0.075, "HSE06": 0.073}, "η": {"r²SCAN": 0.17, "LAK": 0.16, "HSE06": 0.17}}, {"nucleus": "¹⁷O of atom 159", "is": "the most changed O within 4 Å", "neighbours_(and_how_many_O_each_metal_has)": "Ga at 1.77 Å (4 O), Zn at 1.96 Å (4 O), Zn at 1.99 Å (4 O)", "from_the_defect_Å": 3.01, "in_the_perfect_film": "Ga at 1.80 Å (4 O), Zn at 1.92 Å (4 O), Zn at 1.95 Å (4 O)", "moved_from_there_Å": 0.17, "in_the_perfect_film_in_r²SCAN": {"C_Q_MHz": -3.62, "η": 0.97}, "C_Q_MHz": {"r²SCAN": -4.69, "LAK": -4.43, "HSE06": -4.84}, "η": {"r²SCAN": 0.87, "LAK": 0.89, "HSE06": 0.85}}, {"nucleus": "⁷¹Ga of atom 34", "is": "the nearest metal to an H on metal", "neighbours": "O at 1.84, 1.85 and 1.94 Å; H at 1.58 Å; nearest metal Ga at 3.02 Å", "from_the_defect_Å": 1.58, "in_the_perfect_film": "O at 1.82, 1.82, 1.85 and 1.95 Å; nearest metal Ga at 3.03 Å", "moved_from_there_Å": 0.1, "in_the_perfect_film_in_r²SCAN": {"C_Q_MHz": -18.3, "η": 0.99}, "C_Q_MHz": {"r²SCAN": 18.6, "LAK": 18.4, "HSE06": 19.2}, "η": {"r²SCAN": 0.99, "LAK": 0.97, "HSE06": 0.97}}, {"nucleus": "¹¹⁵In of atom 14", "is": "a metal with a share of the trapped electrons", "neighbours": "O at 2.07, 2.22 and 2.26 Å; nearest metal In at 2.81 Å", "from_the_defect_Å": 4.02, "in_the_perfect_film": "O at 2.05, 2.11, 2.12, 2.16 and 2.28 Å; nearest metal Ga at 3.16 Å", "moved_from_there_Å": 1.08, "s_electrons_gained_in_r²SCAN": 0.24, "in_the_perfect_film_in_r²SCAN": {"C_Q_MHz": 207, "η": 0.49}, "C_Q_MHz": {"r²SCAN": -338, "LAK": -339, "HSE06": -364}, "η": {"r²SCAN": 0.32, "LAK": 0.3, "HSE06": 0.29}}, {"nucleus": "¹¹⁵In of atom 21", "is": "a metal with a share of the trapped electrons", "neighbours": "O at 2.05, 2.10, 2.15 and 2.22 Å; nearest metal In at 2.81 Å", "from_the_defect_Å": 5.82, "in_the_perfect_film": "O at 2.05, 2.09, 2.10, 2.18 and 2.35 Å; nearest metal In at 3.24 Å", "moved_from_there_Å": 0.31, "s_electrons_gained_in_r²SCAN": 0.05, "in_the_perfect_film_in_r²SCAN": {"C_Q_MHz": 113, "η": 0.68}, "C_Q_MHz": {"r²SCAN": -187, "LAK": -188, "HSE06": -195}, "η": {"r²SCAN": 0.97, "LAK": 0.94, "HSE06": 0.95}}], "other_atoms_within_4_Å": {"columns": "the atom (and its neighbours), its distance from the defect in Å, C_Q in MHz in the perfect film in r²SCAN, the same here in r²SCAN, LAK and HSE06, and η here in r²SCAN", "rows": ["Zn 70 (3 O and 1 H, was 4 O) 2.00 25.7 41.6 42.3 42.4 0.29", "O 158 (InGaZn2) 2.42 1.56 -1.51 -1.44 -1.57 0.90", "Ga 46 (4 O) 2.77 19.3 30.8 30.9 32.0 0.74", "O 133 (InGa2) 2.79 4.69 5.10 4.68 5.31 0.36", "O 117 (Ga2Zn2) 2.85 2.23 2.26 2.16 2.36 0.78", "O 140 (Ga2Zn) 2.94 -5.70 -5.01 -4.60 -5.27 0.77", "O 105 (InZn2) 2.97 4.42 2.97 2.68 3.19 0.38", "Zn 49 (4 O) 3.09 42.4 37.7 38.3 38.6 0.59", "O 93 (InZn2) 3.09 3.57 3.95 3.52 4.20 0.86", "O 144 (InGa2) 3.56 6.12 5.72 5.32 5.94 0.46", "Zn 51 (4 O) 3.60 13.3 19.8 20.2 20.2 0.39", "Zn 57 (4 O) 3.62 29.7 30.6 30.8 31.2 0.07"]}, "run_times": ["r²SCAN ground state, with core levels and field gradients, in VASP, 2 runs (168 atoms): 665 to 925 s each on 16 vCPUs (AMD EPYC, Intel Xeon).", "LAK ground state, with core levels and field gradients, in VASP (168 atoms): 856 s on 16 vCPUs (AMD EPYC).", "HSE06 ground state, with core levels and field gradients, in VASP (168 atoms): 4,460 s on 16 vCPUs (AMD EPYC)."]}